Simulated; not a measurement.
{"material": "Hf0.5Zr0.5O2 with Ca on 3.12% of the cation sites and compensating vacancies on 1.56% of the O sites, as a (111) film at -2% biaxial strain", "wanted": "its permittivity, stiffness and piezoelectric constants", "series": ["Hf0.5Zr0.5O2 with 1 X on cation sites and 1 anion vacancy, in a cell of 32 formula units, as a (111) film at -2% strain: the element X changes", "Hf0.5Zr0.5O2 with 1 Ca on cation sites and 1 anion vacancy, in a cell of 32 formula units, as a (111) film: the strain changes", "Fluorite oxides with 1 Ca on cation sites and 1 anion vacancy, in a cell of 32 formula units, as a (111) film at -2% strain: the host changes", "Hf0.5Zr0.5O2 with n Ca on cation sites and n anion vacancies, in a cell of 32 formula units, as a (111) film at -2% strain: the number n changes"], "method": "Plane-wave PAW DFT in our DFT code, at 0 K, in a neutral periodic cell of 32 formula units, Zr16Hf15CaO63, with a smooth cutoff centred at 570 eV (510 in HSE06). Structures were searched with the learned potential PET-MAD, and relaxed on the forces of r²SCAN+rVV10. The cations are in one fixed quasi-random arrangement. Vacancies and guest anions are on the lowest sites that a search of each stress-free phase found. The search for the tetragonal phase leans against forms in which Hf and Zr lose their eighth bond, so such a form can lie lower. The film is a bulk cell with no surfaces, whose plane is held at this strain from the same composition's stress-free polar phase (positive is tensile). It can stretch and shear out of that plane. The other phases are clamped to that plane, each in the lowest of the orientations that fit it best. One that wasn't found may last in an orientation that fits less well. Values in r²SCAN, PBEsol and LDA are each relaxed again in that functional, on its own lattice. Gaps are between the last filled and the first empty level on four k-points that include Γ, after a search for lower electronic states, and HSE06's are on the r²SCAN+rVV10 structures. Optical permittivities and Born charges are by perturbation theory, on k-points that our DFT code refines. The ions' harmonic response, the stiffness and the Berry phases are by finite differences on the k-point (¼, ¼, ¼).", "definitions": "Permittivities are relative and at fixed strain, stiffnesses are at fixed field, and piezoelectric constants are the proper ones. All are those of one domain, with no part from moving walls, hopping defects or a change of phase. Axes 1, 2 and 3 are x, y and z, which lie along or near each cell's a, b and c. In the polar phase a is the long axis, and c points along the polarisation as counted from the fluorite structure. The tetragonal phase has a cell like the fluorite's, and its fourfold axis is that of its largest shift, which is usually a. d33f is along the normal of the film, with the plane across it clamped. A mean is a third of the trace. Stiffnesses are the slopes of the stress in the strained state, and C13 is that of σ3. The effective polar frequency is that at which one vibration with all the Born charges' strength would give the ions' part of the permittivity. The shifts are means along axis 3, for a field or a strain along it, and linearity is tested only there. Coordinations are Hoppe's effective ones.", "known_errors": ["Mean errors of r²SCAN+rVV10 against measurements at room temperature, with marks that were set beforehand: monoclinic and polar fluorites' static permittivity, 17% on 4 values (mark 25%); bulk yttria-stabilised zirconia's static permittivity, 21% on 4 values (mark 20%) and 44% on 1 change with doping, which misses; doped tetragonal and cubic films' static permittivity, 41% on 6 values (mark 25%), which misses; yttria-stabilised zirconia's optical permittivity, 9% on 1 value (mark 10%).", "For HfO2 and its alloys alone, the sizes were off by these amounts: static permittivity −31 to +145% (8 values).", "For ZrO2 and its alloys alone, the sizes were off by these amounts: static permittivity −11 to +27% (6 values); optical permittivity +9% (1 value).", "Laboratories differ by up to about half on these permittivities. Stiffnesses, piezoelectric constants, strained films and uncompensated vacancies weren't checked against measurements.", "Against denser k-meshes, in one or two doped cells, the semilocal permittivities, stiffnesses and e33 moved by 0.2% at most, and the shears' e by under 2%, but the one k-point splits tetragonal HfO2's two equal principal values by up to 6%.", "In 16 polar cells VASP, along our DFT code's patterns of shifts, differed on average by 2.9% in the ions' part of ε33, 3.7% in e33 and 0.6% in C33.", "In 3 doped hafnias, the standard deviation between two or three quasi-random arrangements was 0 to 2% in the monoclinic phase's mean static permittivity, 1 to 5% in the polar one's, 18 to 39% in the tetragonal one's and 7 to 43% in e33.", "In 5 doped zirconias, the standard deviation between two or three quasi-random arrangements was 0 to 1% in the monoclinic phase's mean static permittivity, 1 to 10% in the polar one's, 2 to 7% in the tetragonal one's and 3 to 32% in e33."], "doubts": ["Some of these results are doubtful; see the notes after them."], "phases": {"polar orthorhombic (Pca2₁)": {"mean_static_permittivity": {"r²SCAN+rVV10": 22.3, "r²SCAN": 22.9, "PBEsol": 23.6, "LDA": 22.5}, "static_permittivity_normal_to_the_film": {"r²SCAN+rVV10": 23.8, "r²SCAN": 24.6, "PBEsol": 25.2, "LDA": 23.8}, "static_permittivity_11_22_33": {"r²SCAN+rVV10": [19.1, 22.9, 24.8], "r²SCAN": [19.5, 23.7, 25.4], "PBEsol": [20.2, 24.7, 25.8], "LDA": [19.2, 23.3, 24.9]}, "mean_optical_permittivity": {"r²SCAN+rVV10": 4.84, "r²SCAN": 4.82, "PBEsol": 5.27, "LDA": 5.27}, "e33_C_per_m2": {"r²SCAN+rVV10": -1.89, "r²SCAN": -1.61, "PBEsol": -1.76, "LDA": -2.09}, "e31_C_per_m2": {"r²SCAN+rVV10": -0.96, "r²SCAN": -1.11, "PBEsol": -0.89, "LDA": -0.63}, "e32_C_per_m2": {"r²SCAN+rVV10": -1.79, "r²SCAN": -1.72, "PBEsol": -1.69, "LDA": -1.73}, "e15_C_per_m2": {"r²SCAN+rVV10": -0.1, "r²SCAN": -0.14, "PBEsol": -0.1, "LDA": -0.03}, "e24_C_per_m2": {"r²SCAN+rVV10": 0.68, "r²SCAN": 0.69, "PBEsol": 0.73, "LDA": 0.75}, "d33f_pm_per_V": {"r²SCAN+rVV10": -3.8, "r²SCAN": -4.07, "PBEsol": -3.75, "LDA": -3.43}, "C11_C22_C33_GPa": {"r²SCAN+rVV10": [421, 401, 387], "r²SCAN": [405, 403, 396], "PBEsol": [403, 387, 375], "LDA": [433, 404, 383]}, "C23_C13_C12_GPa": {"r²SCAN+rVV10": [135, 139, 176], "r²SCAN": [137, 133, 166], "PBEsol": [135, 138, 171], "LDA": [141, 155, 190]}, "C44_C55_C66_GPa": {"r²SCAN+rVV10": [90, 92, 127], "r²SCAN": [88, 86, 123], "PBEsol": [83, 85, 120], "LDA": [88, 92, 128]}, "gap_eV": {"r²SCAN+rVV10": 4.02, "r²SCAN": 4.09, "PBEsol": 3.61, "LDA": 3.58, "HSE06": 5.18}, "lattice_constants_A": {"r²SCAN+rVV10": [5.207, 5.014, 5.053], "r²SCAN": [5.221, 5.026, 5.069], "PBEsol": [5.198, 5.01, 5.048], "LDA": [5.153, 4.973, 5.005]}, "what_explains_them_in_r²SCAN+rVV10": {"angles_deg": [88.4, 88.6, 88.6], "volume_per_cation_site_A3": 32.94, "density_g_per_cm3": 8.167, "by_element": {"Ca": {"coordination": 6.0, "bond_A": 2.282, "bader_charge_e": 1.58, "mean_born_charge_e": 2.57, "shift_against_O_pm_per_MV_per_cm": 0.93, "shift_against_O_pm_per_percent_of_strain": -2.04}, "Hf": {"coordination": 6.7, "bond_A": 2.115, "bader_charge_e": 2.72, "mean_born_charge_e": 5.22, "shift_against_O_pm_per_MV_per_cm": 0.81, "shift_against_O_pm_per_percent_of_strain": -1.27}, "Zr": {"coordination": 6.7, "bond_A": 2.13, "bader_charge_e": 2.68, "mean_born_charge_e": 5.31, "shift_against_O_pm_per_MV_per_cm": 0.86, "shift_against_O_pm_per_percent_of_strain": -1.31}, "O": {"coordination": 3.4, "bond_A": 2.124, "bader_charge_e": -1.35, "mean_born_charge_e": -2.63}}, "mean_stress_in_the_plane_GPa": -8.0, "anions'_mean_polar_shift_A": 0.283, "vacancies'_and_guest_anions'_sites": [{"what": "anion vacancy", "bonded_sites": ["Ca", "Hf", "Zr"], "nearest_dopant_A": 2.1}], "effective_polar_frequency_per_cm": 314, "ions'_part_of_the_permittivity_33": {"linear": 20.1, "between fields of ±1 MV/cm": 20.1}, "with_the_ions_clamped": {"e33_C_per_m2": 0.6, "C33_GPa": 452}, "ions'_part_of_e33_C_per_m2": {"linear": -2.49, "between strains of ±0.5%": -2.49}}}, "tetragonal (P4₂/nmc)": {"orientation": "It has its fourfold axis at about 55° to the film's normal.", "mean_static_permittivity": {"r²SCAN+rVV10": 27.6, "r²SCAN": 29.1, "PBEsol": 29.2, "LDA": 27.3}, "static_permittivity_normal_to_the_film": {"r²SCAN+rVV10": 28.9, "r²SCAN": 30.4, "PBEsol": 29.9, "LDA": 29.0}, "static_permittivity's_principal_values": {"r²SCAN+rVV10": [21.3, 30.3, 31.2], "r²SCAN": [21.7, 32.5, 33.0], "PBEsol": [22.9, 31.4, 33.2], "LDA": [21.9, 29.0, 31.0]}, "mean_optical_permittivity": {"r²SCAN+rVV10": 4.86, "r²SCAN": 4.83, "PBEsol": 5.29, "LDA": 5.3}, "gap_eV": {"r²SCAN+rVV10": 4.38, "r²SCAN": 4.39, "PBEsol": 3.86, "LDA": 3.88, "HSE06": 5.53}, "lattice_constants_A": {"r²SCAN+rVV10": [5.133, 5.097, 5.084], "r²SCAN": [5.154, 5.107, 5.095], "PBEsol": [5.121, 5.093, 5.079], "LDA": [5.068, 5.053, 5.039]}, "share_of_Hf_and_Zr_with_eight_bonds_of_those_that_vacancies_allow": {"r²SCAN+rVV10": 0.37, "r²SCAN": 0.37, "PBEsol": 0.37, "LDA": 0.41}, "what_explains_them_in_r²SCAN+rVV10": {"angles_deg": [87.2, 89.0, 88.5], "volume_per_cation_site_A3": 33.2, "density_g_per_cm3": 8.105, "by_element": {"Ca": {"coordination": 6.5, "bond_A": 2.314, "bader_charge_e": 1.58, "mean_born_charge_e": 2.53, "shift_against_O_pm_per_MV_per_cm": 0.7}, "Hf": {"coordination": 6.6, "bond_A": 2.123, "bader_charge_e": 2.73, "mean_born_charge_e": 5.22, "shift_against_O_pm_per_MV_per_cm": 0.94}, "Zr": {"coordination": 6.7, "bond_A": 2.147, "bader_charge_e": 2.69, "mean_born_charge_e": 5.36, "shift_against_O_pm_per_MV_per_cm": 1.05}, "O": {"coordination": 3.4, "bond_A": 2.14, "bader_charge_e": -1.36, "mean_born_charge_e": -2.64}}, "mean_stress_in_the_plane_GPa": -3.7, "anions'_mean_tetragonal_shift_along_a_b_c_A": [0.26, 0.02, 0.01], "vacancies'_and_guest_anions'_sites": [{"what": "anion vacancy", "bonded_sites": ["Ca", "Hf", "Hf", "Zr"], "nearest_dopant_A": 2.1}], "effective_polar_frequency_per_cm": 273, "ions'_part_of_the_permittivity_33": {"linear": 25.3, "between fields of ±1 MV/cm": 25.4}}}, "monoclinic (P2₁/c)": {"not_found": "It distorted past our own limits for counting it as that phase. It ended 0.28 Å rms from the pure monoclinic phase, with 1 atom over 0.7 Å from its sites, and 49% of the way to the tetragonal phase."}}, "changes": {"from": "Hf0.5Zr0.5O2 with Ca on 3.12% of the cation sites and compensating vacancies on 1.56% of the O sites, as a (111) film at 0% biaxial strain", "the polar phase's static permittivity normal to the film": {"r²SCAN+rVV10": 0.4, "r²SCAN": 0.5, "PBEsol": 0.5, "LDA": 0.5, "methods_agree_on_the_sign": "yes"}, "the polar phase's e33, in C/m²": {"r²SCAN+rVV10": -0.52, "r²SCAN": -0.41, "PBEsol": -0.48, "LDA": -0.61, "methods_agree_on_the_sign": "yes"}, "the polar phase's d33 with its plane clamped, in pm/V": {"r²SCAN+rVV10": -1.67, "r²SCAN": -1.72, "PBEsol": -1.73, "LDA": -1.8, "methods_agree_on_the_sign": "yes"}, "the tetragonal phase's static permittivity normal to the film, with its fourfold axis at about 55° to the film's normal": {"r²SCAN+rVV10": -40.4, "r²SCAN": -64.7, "PBEsol": -47.7, "LDA": -17.5, "methods_agree_on_the_sign": "yes"}}, "r²SCAN+rVV10_structure_of_the_polar_phase": {"cell_A": [[10.411, 0.138, 0.14], [0.116, 10.026, 0.14], [0.116, 0.138, 10.104]], "fractional_positions": {"Ca": "0.9887 0.9939 0.9908", "Hf": "0.9826 0.9913 0.5013; 0.0148 0.7598 0.2509; 0.9827 0.4954 0.5024; 0.0142 0.2565 0.7463; 0.7330 0.7600 0.5000; 0.7295 0.2579 0.4997; 0.5170 0.7580 0.7516; 0.5164 0.7596 0.2523; 0.4894 0.4966 0.9981; 0.4844 0.4939 0.4979; 0.5178 0.2587 0.7495; 0.2626 0.9856 0.2526; 0.2320 0.7588 0.0015; 0.2313 0.7599 0.5007; 0.2517 0.2629 0.9893", "Zr": "0.0139 0.7576 0.7528; 0.9879 0.4873 0.9981; 0.0121 0.2649 0.2693; 0.7652 0.9884 0.7474; 0.7676 0.9882 0.2474; 0.7362 0.7606 0.0026; 0.7648 0.4883 0.7509; 0.7647 0.4919 0.2480; 0.7329 0.2556 0.0010; 0.4821 0.9911 0.0010; 0.4826 0.9904 0.5012; 0.5154 0.2574 0.2514; 0.2610 0.9857 0.7548; 0.2647 0.4929 0.7455; 0.2649 0.4927 0.2458; 0.2363 0.2583 0.4979", "O": "0.8651 0.8491 0.8707; 0.8805 0.8500 0.6217; 0.8701 0.8547 0.3775; 0.8743 0.8393 0.1298; 0.9348 0.5811 0.8158; 0.8149 0.5890 0.5688; 0.9334 0.5870 0.3188; 0.8156 0.5810 0.0630; 0.8713 0.3466 0.8755; 0.8804 0.3523 0.6238; 0.8658 0.3565 0.3800; 0.8895 0.3474 0.1268; 0.9287 0.0863 0.7881; 0.8101 0.0839 0.5559; 0.9391 0.0856 0.3108; 0.8153 0.0933 0.0742; 0.6142 0.8940 0.8749; 0.6302 0.8923 0.6244; 0.6165 0.8929 0.3745; 0.6293 0.8966 0.1257; 0.6828 0.6586 0.8191; 0.5642 0.6599 0.5672; 0.6845 0.6605 0.3200; 0.5658 0.6600 0.0723; 0.6171 0.3938 0.8727; 0.6312 0.3942 0.6238; 0.6162 0.3943 0.3739; 0.6347 0.3937 0.1240; 0.6796 0.1581 0.8199; 0.5626 0.1587 0.5708; 0.6838 0.1608 0.3201; 0.5589 0.1600 0.0680; 0.3697 0.8525 0.8777; 0.3791 0.8512 0.6273; 0.3681 0.8520 0.3774; 0.3820 0.8528 0.1265; 0.4339 0.5891 0.8161; 0.3160 0.5889 0.5655; 0.4330 0.5874 0.3142; 0.3163 0.5854 0.0647; 0.3738 0.3585 0.8697; 0.3842 0.3527 0.6208; 0.3669 0.3564 0.3712; 0.3876 0.3557 0.1193; 0.4215 0.0961 0.8240; 0.3126 0.0884 0.5743; 0.4299 0.0871 0.3190; 0.3005 0.0877 0.0727; 0.1239 0.8805 0.8698; 0.1293 0.8957 0.6238; 0.1164 0.8938 0.3765; 0.1362 0.8870 0.1305; 0.1817 0.6525 0.8255; 0.0668 0.6579 0.5707; 0.1853 0.6604 0.3224; 0.0701 0.6473 0.0781; 0.1227 0.3888 0.8728; 0.1325 0.3918 0.6239; 0.1171 0.3997 0.3749; 0.1337 0.3613 0.1217; 0.1654 0.1473 0.8458; 0.0630 0.1635 0.5608; 0.1823 0.1590 0.3173"}}, "notes_on_the_results": {"doubts": ["In every method the tetragonal cell has distorted with the cell's own period, and only 37 to 41% of the Hf and Zr that could have eight bonds keep them. That can halve its permittivity."]}, "run_times": ["one phase's search with PET-MAD, and its r²SCAN+rVV10 relaxations in our DFT code, 3 runs (95 atoms): 472 to 673 s each on 4 vCPUs (AMD EPYC).", "one phase's search with PET-MAD, and its r²SCAN+rVV10 relaxations in our DFT code, 3 runs (95 atoms): 590 to 1,316 s each on 8 vCPUs (AMD EPYC).", "one phase's r²SCAN+rVV10 relaxations in our DFT code as a clamped film, with starts and steps from PET-MAD, 3 runs (95 atoms): 200 to 513 s each on 8 vCPUs (AMD EPYC).", "r²SCAN+rVV10 relaxations and responses to fields and strains, for 2 phases, in our DFT code (95 atoms): 3,028 s on 16 vCPUs (AMD EPYC).", "the phases relaxed again in r²SCAN, in our DFT code, with steps from PET-MAD (95 atoms): 165 s on 8 vCPUs (AMD EPYC).", "r²SCAN relaxations and responses to fields and strains, for 2 phases, in our DFT code (95 atoms): 1,725 s on 16 vCPUs (AMD EPYC).", "the phases relaxed again in PBEsol, in our DFT code, with steps from PET-MAD (95 atoms): 129 s on 8 vCPUs (AMD EPYC).", "PBEsol relaxations and responses to fields and strains, for 2 phases, in our DFT code (95 atoms): 1,006 s on 16 vCPUs (AMD EPYC).", "the phases relaxed again in LDA, in our DFT code, with steps from PET-MAD (95 atoms): 184 s on 8 vCPUs (AMD EPYC).", "LDA relaxations and responses to fields and strains, for 2 phases, in our DFT code (95 atoms): 946 s on 16 vCPUs (AMD EPYC).", "HSE06 single points in our DFT code, with a search for lower electronic states (95 atoms): 31 s on one H200."]}